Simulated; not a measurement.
{"formula": "Hf2Pd2In", "space_group": "P4/mbm", "property": "Raman spectrum", "method": {"name": "harmonic modes at Γ, from force constants by perturbation theory in r²SCAN", "program": "The DFT code, with our own scripts for the modes and their symmetries", "known_error": "In our tests on 8 metals, half of 23 measured Raman lines were met within 2.1%, but three were 13 to 15% off."}, "notes": ["The lines' areas aren't calculated.", "The k-points can move a metal's low modes far: in our tests a denser mesh raised one by half in one metal, and made a large imaginary one real in another.", "The values leave out spin–orbit coupling.", "The remaining notes are on the crystal's structure and ground state.", "A real form can lie above another if it is made at high pressure or temperature. DFT can also misrank two forms, as r²SCAN puts rutile above anatase, and hcp Co above bcc."], "caution": "Some of these results are doubtful; see the notes after them.", "structure": {"cell": {"a": 7.501, "c": 3.365}, "sites": [["Hf", "4g", 0.1667, 0.6667, 0], ["Pd", "4h", 0.3704, 0.8704, 0.5], ["In", "2b", 0, 0, 0.5]], "relaxed_in": "r²SCAN", "starting_structure": "a calculated one from the Materials Project"}, "values": {"lines_allowed_by_symmetry": 8, "strongest_line_cm-1": null, "strongest_line_percent_of_area": null, "strongest_line_efficiency_1e-9_per_cm_per_sr": null, "total_efficiency_1e-9_per_cm_per_sr": null, "lines": [{"frequency_cm-1": 73, "symmetry": "B1g", "kinetic_energy_and_motion": "Hf 80%, Pd 20%"}, {"frequency_cm-1": 88, "symmetry": "Eg", "kinetic_energy_and_motion": "Hf 76%, Pd 24%"}, {"frequency_cm-1": 96, "symmetry": "A1g", "kinetic_energy_and_motion": "Hf 90%"}, {"frequency_cm-1": 128, "symmetry": "B1g", "kinetic_energy_and_motion": "Pd 80%, Hf 20%"}, {"frequency_cm-1": 133, "symmetry": "Eg", "kinetic_energy_and_motion": "Pd 76%, Hf 24%"}, {"frequency_cm-1": 148, "symmetry": "B2g", "kinetic_energy_and_motion": "Hf 98%"}, {"frequency_cm-1": 199, "symmetry": "A1g", "kinetic_energy_and_motion": "Pd 90%"}, {"frequency_cm-1": 209, "symmetry": "B2g", "kinetic_energy_and_motion": "Pd 98%"}], "optical_modes_by_where_symmetry_allows_them": {"Raman": "2A1g + 2B1g + 2B2g + 2Eg", "infrared": "2A2u + 5Eu", "neither Raman nor infrared": "A1u + 2A2g + 2B1u"}}, "ground_state": {"method": "r²SCAN", "program": "dft", "energy_above_hull_meV_per_atom": 10, "magnetic_order": "none"}, "notes_on_the_results": {"notes": ["In r²SCAN the crystal has no gap, so any laser would be in resonance.", "Its harmonic spectrum, by frozen waves, has a mode of 52i cm⁻¹ at Z, so the crystal may distort at 0 K, and all of this is for the undistorted structure.", "The remaining notes are on the crystal's structure and ground state.", "The crystal lies 10 meV per atom above another structure of this formula, one from the Materials Project in space group P4_2/mnm."]}, "run_times": {"this_property": ["r²SCAN DFPT Γ-point phonons with their ground state (10 atoms, 450 k-points): 18 min on 16 vCPUs (AMD EPYC)."]}}